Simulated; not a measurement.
{"material": "KSbO₃/Ba₀.₅Ca₀.₅SnO₃ on KSbO₃(001)", "family": "junctions of perovskite oxides", "design": {"substrate": "KSbO3", "face": "001", "first": "KSbO3", "second": "Ba0.5Ca0.5SnO3"}, "method": "PAW at 520 eV. Each layer is relaxed in r²SCAN as a strained bulk crystal. Its band edges are those of a dielectric-dependent hybrid, which is PBE0 with its share of exact exchange set once to the inverse of the layer's electronic permittivity in r²SCAN. r²SCAN adds the shifts from a finer k-mesh and from spin–orbit coupling. The potentials at the atoms of an r²SCAN superlattice line up the two layers, whose middles are held while the interfaces relax, and the barriers are the mean of its two interfaces'.", "check_against_measurements": {"summary": "The barrier for holes was compared with five measured junctions (Schafranek et al., 2011; Treske et al., 2015; Baniecki et al., 2017; Kim et al., 2019; Hoffmann et al., 2026), which are too few for a verdict. Two of the five are photoemission values that their authors think 0.3 and 0.4 eV too small, and two more junctions were left out since laboratories disagree. Its mean error was 0.58 eV in a value, more than the measured values' mean size of 0.34 eV, and 0.43 eV in a change between two junctions, which beats predicting no change (0.73 eV) only through one of the five. Two barriers calculated as 1.1 eV were measured as 0.16 and 0.30 eV, and one calculated as −0.54 eV as 0.15 eV. HSE06, which hadn't been chosen beforehand, did better on the same five, with 0.37 eV in a value and 0.16 eV in a change. The barrier for electrons did worse than predicting no change, with a mean error of 1.2 eV on six junctions, whose values were derived from valence offsets and gaps, or from tunnelling fits that their authors call underestimates (Kim et al., 2017 and 2019; Cho et al., 2021). Alloys and the gaps are unchecked.", "properties": {"barrier for holes": {"bar": "missed, with too few cases, an error in a change of 0.43 eV, against a bar of 0.35 and 0.73 for predicting no change, and an error in a value of 0.58 eV, against a bar of 0.17", "least_change_taken_as_resolved": "0.75 eV"}}, "failed": {"barrier for electrons": "an error in a change of 0.83 eV, against a bar of 0.13 and 0.27 for predicting no change"}}, "no_result": "A layer has next to no gap in r²SCAN, so it has no permittivity to set the hybrid by.", "run_times": ["r²SCAN relaxation of a strained layer in the DFT code, 4 runs (20 atoms): 31 to 167 s each on 16 vCPUs (AMD EPYC, Intel Xeon).", "r²SCAN bands and permittivity of a strained layer in the DFT code, with no result: 6 s on 16 vCPUs (AMD EPYC).", "r²SCAN bands and permittivity of a strained layer in the DFT code (20 atoms): 67 s on 16 vCPUs (AMD EPYC).", "r²SCAN relaxation of the superlattice (120 atoms): 377 s on 16 vCPUs (Intel Xeon)."]}